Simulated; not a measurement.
{"formula": "ZrTaC", "space_group": "P3m1", "property": "a calculation that gave no result", "of": {"calculation": "magnetocrystalline anisotropy", "settings": {"functional": "r2SCAN", "self-consistent": false}}, "method": {"name": "magnetocrystalline anisotropy, for the crystal as relaxed in r²SCAN", "program": "dft"}, "caution": "The crystal's structure or ground state is in some doubt; see the notes after the results.", "structure": {"cell": {"a": 3.197, "c": 5.188}, "sites": [["Zr", "1a", 0, 0, 0], ["Ta", "1b", "1/3", "2/3", 0.4936], ["C", "1c", "2/3", "1/3", 0.266]], "relaxed_in": "r²SCAN", "starting_structure": "a calculated one from the Alexandria database"}, "ground_state": {"method": "r²SCAN", "program": "dft", "energy_above_hull_meV_per_atom": 93, "magnetic_order": "ferromagnetic", "kind_of_order_is_decided_in_this_method": false}, "notes_on_the_results": {"notes": ["The anisotropy is not settled, since the spins' response to spin–orbit coupling could not be solved.", "The remaining notes are on the crystal's structure and ground state.", "The magnetic order is undecided, since a rougher run with opposed spins, which are slight within the atomic spheres, ended near or below parallel spins and wasn't followed up. DFT often gives a metal weak moments that the real one lacks, so this one's may not be real."]}, "run_times": {"this_calculation": ["r²SCAN single point with force-theorem magnetic anisotropy, stopped by an error (3 atoms, 972 k-points, spin-polarised): 12 s on 16 vCPUs (AMD EPYC)."]}}